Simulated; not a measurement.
{"formula": "K2MnCl4·2H2O", "space_group": "I-42m", "property": "relaxed structure and formation energy", "method": {"name": "r²SCAN+U (U = 1.7 eV on Mn)", "program": "dft", "known_error": "On oxides and halides with a U in our tests, it missed measured formation enthalpies by 0.03 eV per atom and volumes by 1% on average. Its competing phases and elements may have used any of our builds. Put on one zero, their energies agreed within 0.13 meV per atom in nine of ten, but about one magnetic run in fifty ended in another state."}, "notes": ["A learned potential took the relaxation's first steps, and DFT finished it. No distortion of lower symmetry was looked for, except any that an order of spins or orbitals brings, so the crystal may be unstable against one.", "The hull is built from a list of measured and predicted phases of these elements, in the same method. Most of those were relaxed by a learned potential and then loosely by DFT, which in a few left the potential's cell as it was.", "The energies of the metals with a U, and of O₂, F₂ and Cl₂, each have a shift that is fitted to measured formation enthalpies.", "The formation energy leaves out zero-point energy, which matters with so much hydrogen.", "The formation energy is relative to bcc K, Mn's fitted energy, O₂'s fitted energy, H₂ molecules and Cl₂'s fitted energy.", "Our list of phases has no other structure of this formula, so none was compared.", "The relaxed crystal is itself among the listed phases, one from the Materials Project.", "Its gap is called direct or indirect in the zone of the magnetic cell, which is twice as large as the crystal's primitive cell and folds its bands.", "In our tests on five chlorides and bromides, the gap in r²SCAN with a U was up to 1.5 eV too narrow.", "r²SCAN+U can choose the wrong magnetic order, or give one to a crystal that really has none."], "values": {"formation_energy_eV_per_atom": -1.575, "energy_above_hull_meV_per_atom": 11, "band_gap_eV": 4.35, "gap_is_direct": true, "least_direct_gap_eV": 4.35, "density_g_per_cm3": 2.34, "volume_Å3_per_atom": 17.0, "magnetic_order": "antiferromagnetic", "kind_of_order_is_decided_in_this_method": true, "net_moment_μB_per_formula_unit": 0.0, "dimensions_of_bonding": 3, "is_polar": false, "nearest_neighbours_Å": {"O–H": 0.97, "Mn–O": 2.18, "H–Cl": 2.29, "K–Cl": 3.29}, "neighbours": {"K": "8 Cl (4 at 3.29 and 4 at 3.32 Å) [KCl₈ cube]", "Mn": "2 O at 2.18 Å (180° apart) and 4 Cl at 2.54 Å [MnO₂Cl₄ octahedron]", "O": "2 H at 0.97 Å (106° apart) and 1 Mn at 2.18 Å", "H": "1 O at 0.97 Å, facing 1 Cl at 2.29 Å (O–H···Cl 178°)", "Cl": "1 H at 2.29 Å (bonded to another atom), 1 Mn at 2.54 Å and 4 K (2 at 3.29 and 2 at 3.32 Å)"}, "shortest_distances_of_other_pairs_Å": {"K–O": 3.68}, "lowest_mixture_of_other_formulas": [{"formula": "KMnCl3·2H2O", "space_group": "P-1", "share_of_atoms": 0.846, "formation_energy_eV_per_atom": -1.47, "structure_is_from": "the Materials Project"}, {"formula": "KCl", "space_group": "Fm-3m", "share_of_atoms": 0.154, "formation_energy_eV_per_atom": -2.226, "structure_is_from": "the Materials Project"}], "energy_above_that_mixture_meV_per_atom": 11}, "measured": ["Measured on K2MnCl4(H2O)2 (tetragonal, I4/mmm): density 2.284 g/cm³ (X-ray density).", "Measured on K2MnCl4(H2O)2 (tetragonal, I4/mmm): density 2.28 g/cm³ (flotation)."], "structure": {"cell": {"a": 7.365, "c": 8.148}, "sites": [["K", "4d", 0, 0.5, 0.25], ["Mn", "2a", 0, 0, 0], ["O", "4e", 0, 0, 0.2672], ["H", "8i", 0.0748, 0.0748, 0.3387], ["Cl", "8i", 0.2437, 0.2437, 0.9972]], "relaxed_in": "r²SCAN+U (U = 1.7 eV on Mn)", "before_relaxation": {"source": "a calculated one from the Materials Project", "space_group": "I-42m", "cell": {"a": 7.447, "c": 8.318}, "sites": [["K", "4d", 0, 0.5, 0.25], ["Mn", "2a", 0, 0, 0], ["O", "4e", 0, 0, 0.2662], ["H", "8i", 0.0751, 0.0751, 0.3368], ["Cl", "8i", 0.2436, 0.2436, 0.9916]]}}, "notes_on_the_results": {"notes": ["Occupations of the d shells' natural orbitals, out of 1 for each spin, with U = 1.7 eV on Mn: Mn, majority 1.00 × 3, 0.99 × 2 and minority 0.09, 0.08, 0.02 × 3."]}, "run_times": {"relaxation_and_ground_state": ["The learned potential PET-OMat, first guess at the structure, which DFT may not use (13 atoms): 11 s on 4 vCPUs (AMD EPYC).", "r²SCAN+U single point, 7 runs (spin-polarised): from 12 s (13 atoms, 32 k-points, light settings) to 27 s (13 atoms, 192 k-points) on 4 vCPUs (Intel Xeon), summing to 2.3 min.", "r²SCAN+U single point (26 atoms, 96 k-points, spin-polarised): 27 s on 16 vCPUs (Intel Xeon).", "r²SCAN+U relaxation (13 atoms, 45 k-points, spin-polarised, 6 steps): 18 s on 4 vCPUs (Intel Xeon).", "r²SCAN+U single point with band energies, 2 runs (26 atoms, 96 k-points, spin-polarised): 18 s (bands at 3 k-points) and 31 s (bands at 24 k-points) on 16 vCPUs (Intel Xeon).", "Together these used 31 vCPU-minutes."]}}